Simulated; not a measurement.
{"formula": "YAgS2", "space_group": "Pnma", "property": "band gap", "method": {"name": "HSE06, without phonons or spin–orbit coupling, but for the values that name the coupling", "program": "dft", "known_error": "In our tests on 80 compounds of Cu or Ag, HSE06 missed the measured gap by 0.35 eV on average, and was usually too narrow."}, "notes": ["HSE06's band edges were sought on its k-mesh, at points where the ground state's bands lie at or near their edges, and where its own levels pointed to a narrower gap. So a place that symmetry doesn't fix is usually taken from those bands, and is only rough.", "Coordinates of k are in the reciprocal axes of the conventional cell."], "structure": {"cell": {"a": 7.06, "b": 3.761, "c": 12.424}, "sites": [["Ag", "4c", 0.0919, 0.25, 0.0738], ["Y", "4c", 0.3748, 0.25, 0.8487], ["S", "4c", 0.1898, 0.25, 0.5075], ["S", "4c", 0.3934, 0.25, 0.2584]], "relaxed_in": "r²SCAN", "starting_structure": "a calculated one from the Alexandria database"}, "values": {"band_gap_eV": 1.79, "gap_type": "indirect", "valence_top_at": "near k = (0.22, 0.22, 0)", "conduction_bottom_at": "Γ", "least_direct_gap_eV": 1.83, "least_direct_gap_at": "Γ", "band_gap_with_spin_orbit_eV": 1.79}, "ground_state": {"method": "r²SCAN", "program": "dft", "energy_above_hull_meV_per_atom": 44, "band_gap_eV": 1.29, "magnetic_order": "none"}, "notes_on_the_results": {"notes": ["Spin–orbit coupling doesn't change the gap in r²SCAN on this structure, and so is taken not to change HSE06's.", "The remaining notes are on the crystal's structure and ground state.", "The crystal lies 44 meV per atom above another structure of this formula, one built by analogy with a form of YCuS₂, in space group Pnma too but with its atoms arranged differently."]}, "run_times": {"this_property": ["HSE06 single point with band energies (16 atoms, 48 k-points, bands at 1 k-point): 34 s on 16 vCPUs (AMD EPYC).", "r²SCAN+SOC single point with band energies (16 atoms, 30 k-points, with a search for the band edges over many further k-points): 15 s on 16 vCPUs (AMD EPYC).", "Together these used 13 vCPU-minutes.", "Of these, the runs added for a study of the band edges with spin–orbit coupling (methods run: r²SCAN+SOC) used 4.0 vCPU-minutes.", "A calculation may also rest on runs that weren't added for it."]}}